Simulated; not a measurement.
{"formula": "TaFe2", "space_group": "P6_3/mmc", "property": "relaxed structure and ground state", "method": {"name": "r²SCAN", "program": "dft", "spin_orbit_shift_from": {"band gap": "r²SCAN+SOC", "formation energy": "r²SCAN+SOC"}, "in_general": "The crystal is relaxed with density functional theory in a plane-wave PAW code, using r²SCAN, a meta-GGA functional, with spin. DFT starts from a learned potential's guess (PET-MAD or PET-OMat) where that lies near the starting structure, and from the starting structure too where the guess goes far. A few collinear magnetic orders are tried wherever a moment survives, and the relaxation keeps the starting symmetry unless such an order lowers it. All this is at 0 K, for perfectly ordered crystals, without zero-point energy, spin–orbit coupling, a Hubbard U or long-range dispersion forces.", "caveats": ["In our tests r²SCAN made most magnetic metals' net moments too large, a few by over half. A weak moment can be several times too large, and even a large one may not be real.", "r²SCAN puts the magnetic metals Cr, Fe and Co too low in energy beside many of their compounds, so one that has been made can seem unstable, most of all where that element is among its competing phases. In our tests, the formation energies of CoSb, Co₂P, Zr₂Co, HfCo₂, FeGe, FeSi and Cr₃Si lay about 0.1 to 0.2 eV per atom above measured ones, but those of Pt's alloys with Cr or Fe (CrPt₃, FePt, FePt₃ and Fe₃Pt) lay about as far below."]}, "notes": ["r²SCAN puts the magnetic metals Cr, Fe and Co too low in energy beside many of their compounds, so one that has been made can seem unstable, most of all where that element is among its competing phases. In our tests, the formation energies of CoSb, Co₂P, Zr₂Co, HfCo₂, FeGe, FeSi and Cr₃Si lay about 0.1 to 0.2 eV per atom above measured ones, but those of Pt's alloys with Cr or Fe (CrPt₃, FePt, FePt₃ and Fe₃Pt) lay about as far below.", "In our tests r²SCAN made most magnetic metals' net moments too large, a few by over half. A weak moment can be several times too large, and even a large one may not be real."], "values": {"volume_Å3_per_atom": 13.5, "density_g_per_cm3": 12.0, "formation_energy_eV_per_atom": -0.083, "cohesive_energy_eV_per_atom": 5.85, "band_gap_eV": 0.0, "formation_energy_with_spin_orbit_eV_per_atom": -0.088, "band_gap_with_spin_orbit_eV": 0.0, "magnetic_order": "ferromagnetic", "net_spin_moment_μB_per_formula_unit": 4.31, "largest_atomic_spin_moment_μB": 2.55}, "structure": {"cell": {"a": 4.863, "c": 7.907}, "sites": [["Ta", "4f", "1/3", "2/3", 0.0578], ["Fe", "2a", 0, 0, 0], ["Fe", "6h", 0.8307, 0.6614, 0.25]], "relaxed_in": "r²SCAN", "starting_structure": "a calculated one from the Materials Project", "before_relaxation": {"space_group": "P6_3/mmc", "cell": {"a": 4.865, "c": 7.906}, "sites": [["Ta", "4f", "1/3", "2/3", 0.0577], ["Fe", "2a", 0, 0, 0], ["Fe", "6h", 0.8307, 0.6614, 0.25]]}}, "notes_on_the_results": {"notes": ["Relaxed TaFe₂: space group P6_3/mmc, 12 atoms in the primitive cell, 13.50 Å³ per atom, 12.00 g/cm³", "Neighbours: Ta has 12 Fe (3 at 2.80, 3 at 2.84 and 6 at 2.87 Å) and 4 Ta (3 at 2.95 and 1 at 3.04 Å). Fe1 has 6 Fe at 2.44 Å and 6 Ta at 2.84 Å [icosahedron]. Fe2 has 6 Fe (2 at 2.39, 2 at 2.44 and 2 at 2.47 Å) and 6 Ta (2 at 2.80 and 4 at 2.87 Å) [icosahedron].", "Formation energy: −0.083 eV per atom, from bcc Ta (space group Im-3m) and ferromagnetic bcc Fe (space group Im-3m).", "Cohesive energy: 5.85 eV per atom, from free atoms. The elements' own are Ta 7.96, Fe 4.67. The calculated values leave out spin–orbit coupling, which lowers the cohesive energy of this crystal by 0.19 eV per atom, to 5.66. That estimate combines the change in its formation energy with those in the elements' own cohesive energies.", "Magnetism: ferromagnetic, with a net moment of 4.31 μB per formula unit (μ₀M = 1.239 T). The moments within atomic spheres, whose radii are about 0.4 of each atom's shortest bond and so grow with it, are Ta −0.27, Fe1 2.55, Fe2 2.45 μB. The opposed moments on Ta are too small to count in the order's name, and over 0.5 μB they would make it ferrimagnetic.", "This is the lowest state found from ten collinear starts. On the structure relaxed from parallel spins, rougher runs with fewer k-points give the states these energies in meV per Fe, by the share of pairs that are opposed: parallel, 0; 2/3 of Fe2–Fe2 at 2.39 Å and none of Fe1–Fe2 at 2.44 Å, +50; none of Fe2–Fe2 at 2.39 Å and half of Fe1–Fe2 at 2.44 Å, +52. With each relaxed and with the full k-points, the best other state lies 43 meV per Fe higher. The list leaves out further states, from +67 up.", "Band gap (r²SCAN): none, so it is a metal. The density of states at the Fermi level, averaged over about 0.1 eV, is 0.84 per eV per atom. Its spin polarisation is 36%, in favour of the majority spin.", "In r²SCAN it is a metal with spin–orbit coupling and without it. The coupling raises the density of states at the Fermi level by 0.02 per eV per atom, to 0.86.", "Spin moments in μB with the coupling (and without it, on the same k-mesh), given without their signs, and started from the ground state's own along c: Ta 0.27 (0.26), Fe 2.44 to 2.55 (2.44 to 2.56), net 4.29 (4.31) per formula unit. Orbital moments aren't counted.", "In r²SCAN the coupling lowers the formation energy by 0.005 eV per atom, to −0.088."]}, "run_times": {"this_calculation": ["r²SCAN single point, 12 runs: from 6 s (12 atoms, 245 k-points, light settings) to 2.5 min (24 atoms, 160 k-points, spin-polarised, light settings) on 4 vCPUs, summing to 7.5 min.", "r²SCAN single point (24 atoms, 300 k-points, spin-polarised): 4 s on one H100 GPU.", "r²SCAN relaxation (12 atoms, 320 k-points, spin-polarised, 6 steps): 36 s on 4 vCPUs (Intel Xeon 6975P-C).", "r²SCAN relaxation, 2 runs (24 atoms, 128 k-points, spin-polarised): 4 s (6 steps) and 5 s (7 steps) on one H100 GPU.", "r²SCAN single point (12 atoms, 245 k-points, spin-polarised, light settings): 1.8 min on 4 vCPUs (Intel Xeon 6975P-C).", "r²SCAN single point with band energies (12 atoms, 700 k-points, bands at 138 k-points, spin-polarised): 46 s on 4 vCPUs (Intel Xeon 6975P-C).", "r²SCAN single point with density of states (12 atoms, 144 k-points, 1,152-point k-mesh for the density of states, spin-polarised): 84 s on 4 vCPUs (AMD EPYC 7R43).", "r²SCAN+SOC single point with density of states (12 atoms, 144 k-points, 1,152-point k-mesh for the density of states): 12 s on one H100 GPU.", "Together these used 48 vCPU-minutes and 25 s of an H100."]}}